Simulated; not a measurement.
{"formula": "Y4GeSe2S", "space_group": "P2/m", "property": "band gap", "method": {"name": "HSE06, without phonons or spin–orbit coupling", "program": "dft", "known_error": "In our tests HSE06 closed several narrow gaps, of up to 0.3 eV, and an optical one of 0.75 eV. A zero can also be false where the real crystal has a lower symmetry."}, "notes": ["The calculation keeps the crystal's symmetry, so it could miss a gap that needs orbitals or charges to order, or atoms to pair."], "values": {"band_gap_eV": 0.0}, "structure": {"cell": {"a": 6.999, "b": 4.058, "c": 7.094, "beta": 109.32}, "sites": [["Y", "2m", 0.2545, 0, 0.7673], ["Y", "2n", 0.2435, 0.5, 0.2353], ["Ge", "1a", 0, 0, 0], ["Se", "1f", 0, 0.5, 0.5], ["Se", "1g", 0.5, 0, 0.5], ["S", "1e", 0.5, 0.5, 0]], "relaxed_in": "r²SCAN", "starting_structure": "a calculated one from the Alexandria database"}, "ground_state": {"method": "r²SCAN", "program": "dft", "energy_above_hull_meV_per_atom": 8, "band_gap_eV": 0.0, "magnetic_order": "none"}, "run_times": {"this_property": ["HSE06 single point with band energies (8 atoms, 80 k-points, bands at 6 k-points): 38 s on 16 vCPUs (AMD EPYC)."]}}